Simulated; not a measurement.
{"formula": "LaAuSb", "space_group": "P6_3/mmc", "property": "thermal expansion", "method": {"name": "the quasi-harmonic approximation to first order (Grüneisen's relation), by finite displacements in r²SCAN+rVV10", "program": "The DFT code for the forces and stresses, with our own scripts for the phonons and their sums", "known_error": "In our test of r²SCAN on 24 metals, mostly elements, the mean coefficient near 300 K was typically 10% from the measured one, and nine in ten were within 27%, while along an axis r²SCAN and PBEsol differed by up to 7 × 10⁻⁶/K in seven metals, and by 17 in a layered one."}, "notes": ["The phonons are frozen waves at 2 special wavevectors, in supercells of up to 24 atoms, with the crystal pulled and pushed by up to 0.8%.", "The modes and the stiffness are kept as at 0 K, so above 300 K a real crystal's coefficient usually rises further than these do.", "The full quasi-harmonic approximation, which lets the crystal soften as it swells, is no surer than the first order. Here the full approximation takes each frequency as a straight line in the strain. In our test on seven cubic crystals, a fifth to a third of its rise over the first-order value came from that simplification.", "In our test, a finer set of wavevectors typically moved the Grüneisen parameter of a group of modes by under 0.1, but by up to 0.4, and its mean frequency by up to 6%.", "The listed modes are at the volume of 0 K, and their Grüneisen parameters are for pressure from all sides. A single mode's is less sure than a group's, above all at a low frequency.", "In a metal the axes are much less sure than their mean.", "Left out are defects, melting and other changes of phase, and any anharmonicity beyond the modes' shift with strain.", "A mean coefficient is over the directions, and at one temperature unless a range is named. The bulk moduli are Reuss's bound. Those at 0 and 300 K are the static lattice's at those temperatures' volumes, so they have only the softening that comes from swelling. The modes are grouped by frequency, and their Grüneisen parameters are weighted by heat capacity. Those, the thermal pressures and any compliances are at the volume of 0 K with zero-point motion, and the mean coefficient is the thermal pressure over three times the modulus there.", "The values leave out spin–orbit coupling."], "caution": "Some of these results are doubtful; see the notes after them.", "structure": {"cell": {"a": 4.662, "c": 16.991}, "sites": [["La", "2a", 0, 0, 0], ["La", "2b", 0, 0, 0.25], ["Au", "4f", "1/3", "2/3", 0.1611], ["Sb", "4f", "1/3", "2/3", 0.6115]], "relaxed_in": "r²SCAN+rVV10", "starting_structure": "a measured one from the Crystallography Open Database"}, "values": {"mean_linear_expansion_at_300_K_1e-6_per_K": 12.8, "expansion_by_axis_at_300_K_1e-6_per_K": {"a": 10.7, "b": 10.7, "c": 17.0}, "thermal_pressure_by_axis_at_300_K_MPa_per_K": {"a": 2.9, "b": 2.9, "c": 2.6}, "compliances_at_0_K_per_TPa": {"S11 + S12": 6.45, "S13": -3.15, "S33": 13.7}, "mean_linear_expansion_by_temperature_1e-6_per_K": {"100 K": 10.9, "200 K": 12.5, "300 K": 12.8, "400 K": 12.9, "500 K": 13.0, "700 K": 13.0, "1000 K": 13.0, "1300 K": null}, "mean_linear_expansion_from_300_to_1000_K_1e-6_per_K": 13.0, "fully_quasi_harmonic_expansion_at_300_K_1e-6_per_K": 13.9, "mean_gruneisen_parameter_at_300_K": 1.81, "mean_frequency_by_third_of_the_modes_cm-1": {"lowest": 52, "middle": 101, "highest": 141}, "gruneisen_parameter_by_third_of_the_modes": {"lowest": 1.7, "middle": 1.7, "highest": 2.1}, "part_of_mean_expansion_by_third_of_the_modes_1e-6_per_K": {"lowest": 4.0, "middle": 4.0, "highest": 4.8}, "thermal_pressure_at_300_K_MPa_per_K": 2.7, "zero_point_swelling_percent_of_volume": 0.28, "volume_at_300_K_Å3_per_atom": 26.97, "density_at_300_K_g_per_cm3": 9.39, "static_bulk_modulus_GPa": 72, "bulk_modulus_at_0_K_GPa": 72, "bulk_modulus_at_300_K_GPa": 69, "heat_capacity_at_constant_pressure_at_300_K_J_per_K_mol_atoms": 25.0, "specific_heat_at_300_K_J_per_g_K": 0.164, "calculated_wavevectors": [{"at": "A", "percent_of_zone": 25.0, "modes_as_cm-1_and_gruneisen_parameter": [[21, 2.3], [21, 2.3], [21, 2.3], [21, 2.3], [28, 1.9], [28, 1.9], [60, 2.0], [60, 2.0], [60, 2.0], [60, 2.0], [61, 1.9], [61, 1.9], [76, 0.8], [76, 0.8], [78, 2.9], [78, 2.9], [78, 2.9], [78, 2.9], [101, 1.1], [101, 1.1], [131, 1.5], [131, 1.5], [131, 1.5], [131, 1.5], [133, 2.5], [133, 2.5], [133, 2.5], [133, 2.5], [134, 1.4], [134, 1.4], [135, 2.6], [135, 2.6], [135, 2.6], [135, 2.6], [138, 1.4], [138, 1.4]]}, {"at": "L", "percent_of_zone": 75.0, "modes_as_cm-1_and_gruneisen_parameter": [[39, 2.4], [39, 2.4], [46, 2.1], [46, 2.1], [54, 0.5], [54, 0.5], [61, 1.6], [61, 1.6], [62, 1.5], [62, 1.5], [70, 1.1], [70, 1.1], [81, 1.8], [81, 1.8], [84, 2.2], [84, 2.2], [91, 1.5], [91, 1.5], [108, 1.4], [108, 1.4], [119, 1.6], [119, 1.6], [123, 1.5], [123, 1.5], [132, 1.9], [132, 1.9], [139, 1.8], [139, 1.8], [141, 2.5], [141, 2.5], [147, 2.3], [147, 2.3], [148, 2.3], [148, 2.3], [149, 1.4], [149, 1.4]]}]}, "measured": ["Measured: volume 26.13 Å³/atom (295 K, diffraction)."], "ground_state": {"method": "r²SCAN+rVV10", "program": "dft", "energy_above_hull_meV_per_atom": 4, "magnetic_order": "none"}, "notes_on_the_results": {"notes": ["The wavevectors were chosen by the learned potentials PET-MAD and PET-OMat, which give 17.0 and 15.3 × 10⁻⁶/K for the mean coefficient at 300 K, on structures that the potentials relaxed and DFT didn't. To judge by them, this set may miss the mean coefficient by 0.5 × 10⁻⁶/K, and an axis by 1.5.", "By 1300 K its length along an axis has changed by over 1.7%, beyond which this first-order theory isn't trusted. At face value, and if the crystal stays solid, its mean coefficient is 13.0 × 10⁻⁶/K at 1300 K, which isn't counted as a result.", "No mode at these wavevectors has a negative Grüneisen parameter.", "In DFT the crystal has no imaginary mode at the wavevectors that were calculated for these numbers, near the volume that zero-point motion gives it. The electrons are smeared by 0.25 eV, which can hide an instability that comes from states near the Fermi level. The crystal is stable throughout the zone in the learned potentials PET-MAD and PET-OMat, on structures that the potentials relaxed and DFT didn't.", "A separate calculation of its harmonic spectrum, by frozen waves, found no imaginary mode at its own wavevectors."]}, "run_times": {"this_property": ["The learned potential PET-MAD, relaxation, and quasi-harmonic phonons in supercells (12-atom unit cell): 2.1 min on 4 vCPUs (AMD EPYC).", "The learned potential PET-OMat, relaxation, and quasi-harmonic phonons in supercells (12-atom unit cell): 2.1 min on 4 vCPUs (AMD EPYC).", "r²SCAN+rVV10 single point, 14 runs (12 atoms, 300 k-points): 37 to 46 s each on 4 vCPUs (AMD EPYC), summing to 9.9 min.", "r²SCAN+rVV10 single point, 36 runs (24 atoms): from 26 s (49 k-points) to 65 s (48 k-points) on 16 vCPUs (AMD EPYC), summing to 25 min.", "Together these used 7.6 vCPU-hours."]}}